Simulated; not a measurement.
{"material": "amorphous Hf₀.₉Si₀.₁O₁.₄₅N₀.₃₆ on monolayer WS₂", "family": "amorphous insulators on monolayer channels", "design": {"channel": "WS2", "host": "Hf", "guest": "Si", "share": 0.1, "nitrogen": 0.2}, "what": "one cell of amorphous Hf₀.₉Si₀.₁O₁.₄₅N₀.₃₆", "formula": "Hf34N14O55Si4", "method": "Quenched from the melt with the learned potential PET-MAD, which also gave the vibrations, and relaxed with its cell in r²SCAN (our DFT code). The gap with vibrations is from one snapshot, so its difference from the gap at rest is noisy. A gap is at Γ. It passes over one filled level for every 20 anions, and up to as many empty ones that are spread over fewer than ten atoms. The optical permittivity is from r²SCAN in VASP.", "check_against_measurements": {"summary": "This method failed its check, against 20 barriers for holes by photoemission on MoS₂ and WS₂ of one or more layers. A change of insulator was 1.31 eV off (root mean square), where 0.5 was allowed and predicting no change gives 1.28. The values were 1.0 eV off, and the worst, one each of TiO₂ and ZnO, 2.5 eV. Three changes of channel on silica were 0.95 eV off, against 0.57. Six conduction edges by internal photoemission were from 0.4 eV too low to 1.4 eV too high. These figures are from before hydrogen was tethered to the anions in the melt. The channel's gap, which the barrier for electrons subtracts, is unchecked, as are the density, the permittivity and the bonds.", "properties": {}}, "caveats": ["By our own rule, a cell is partly crystallised if its cations' strongest Bragg peak is over half a perfect crystal's. Glassy ones have 0.15 to 0.4 of it, and some lie between.", "The hybrid's gaps of these glasses can miss those of real films by about 2 eV either way. Silica's is 9.9 eV against a measured 8.9 (Afanas'ev and Stesmans, 2000)."], "quench_ps": 14.1, "partly_crystallised": true, "density_g_cm3": 8.894, "optical_permittivity_zz": 4.612, "gap_ev": {"r2scan": 3.543, "hse06": 4.438, "dielectric_dependent_pbe0": 4.912, "dielectric_dependent_pbe0_with_vibrations": 4.693}, "cations": {"Hf": {"anions_around": 6.382, "median_bond_angstrom": 2.128}, "Si": {"anions_around": 4.0, "median_bond_angstrom": 1.656}}, "largest_force_left_ev_angstrom": 0.045, "structure_from_learned_potential": {"lattice_angstrom": [[11.083, 0.0, 0.0], [0.0, 11.083, 0.0], [0.0, 0.0, 11.083]], "sites_fractional": [["Hf", 0.9785, 0.7487, 0.2726], ["O", 0.2684, 0.4053, 0.6139], ["O", 0.7339, 0.2522, 0.8273], ["Hf", 0.2298, 0.3084, 0.763], ["O", 0.742, 0.8414, 0.0427], ["O", 0.8036, 0.1137, 0.0622], ["O", 0.5332, 0.8914, 0.871], ["Si", 0.2716, 0.0129, 0.1708], ["O", 0.1293, 0.8816, 0.7382], ["O", 0.1273, 0.8454, 0.3479], ["O", 0.5182, 0.6609, 0.0024], ["O", 0.6039, 0.4763, 0.8201], ["O", 0.3173, 0.3577, 0.1893], ["N", 0.0944, 0.4447, 0.0888], ["Hf", 0.4313, 0.0389, 0.8102], ["Hf", 0.3185, 0.0274, 0.557], ["Si", 0.4999, 0.6385, 0.1482], ["O", 0.3938, 0.3798, 0.8236], ["Hf", 0.9227, 0.5056, 0.1366], ["Hf", 0.9829, 0.0575, 0.0548], ["O", 0.0822, 0.6784, 0.9237], ["Hf", 0.9596, 0.5689, 0.808], ["Hf", 0.556, 0.2973, 0.7834], ["Si", 0.0875, 0.3561, 0.9638], ["O", 0.9864, 0.6869, 0.4544], ["O", 0.5438, 0.7726, 0.1917], ["O", 0.9153, 0.0458, 0.6695], ["Hf", 0.8037, 0.2906, 0.9932], ["N", 0.2675, 0.5495, 0.413], ["O", 0.9786, 0.2503, 0.9764], ["O", 0.9084, 0.685, 0.0936], ["N", 0.8051, 0.3578, 0.1666], ["Hf", 0.6293, 0.3894, 0.2432], ["Hf", 0.6827, 0.825, 0.7909], ["O", 0.0346, 0.465, 0.5519], ["Hf", 0.4497, 0.5689, 0.8538], ["O", 0.754, 0.9783, 0.8496], ["N", 0.5605, 0.1327, 0.6892], ["N", 0.5867, 0.5607, 0.2454], ["Hf", 0.0879, 0.3021, 0.4988], ["Hf", 0.7506, 0.0952, 0.7246], ["O", 0.2123, 0.272, 0.9504], ["Hf", 0.4017, 0.4313, 0.4813], ["Hf", 0.2044, 0.6111, 0.0456], ["Hf", 0.7264, 0.9734, 0.1711], ["Hf", 0.1562, 0.8676, 0.9178], ["O", 0.1405, 0.002, 0.535], ["Hf", 0.3596, 0.2126, 0.3052], ["N", 0.2377, 0.7481, 0.5337], ["O", 0.7564, 0.1034, 0.3128], ["Hf", 0.5811, 0.2141, 0.5163], ["Hf", 0.8797, 0.5325, 0.4641], ["Hf", 0.0471, 0.0174, 0.3334], ["O", 0.1475, 0.9786, 0.1035], ["Hf", 0.4616, 0.8651, 0.0419], ["O", 0.7249, 0.6325, 0.4886], ["O", 0.0107, 0.3953, 0.333], ["O", 0.4441, 0.782, 0.4191], ["O", 0.0845, 0.0541, 0.894], ["O", 0.3471, 0.1352, 0.1323], ["N", 0.927, 0.9273, 0.2122], ["O", 0.7727, 0.376, 0.4071], ["N", 0.5635, 0.6881, 0.7237], ["O", 0.0088, 0.1579, 0.2094], ["N", 0.126, 0.6418, 0.2197], ["O", 0.7078, 0.9075, 0.625], ["N", 0.5057, 0.3183, 0.3649], ["O", 0.8288, 0.5269, 0.6706], ["O", 0.5043, 0.5853, 0.5086], ["Hf", 0.0729, 0.8187, 0.5607], ["N", 0.5483, 0.3715, 0.6077], ["O", 0.7445, 0.1442, 0.5365], ["Si", 0.8653, 0.783, 0.9937], ["O", 0.2957, 0.7533, 0.9733], ["O", 0.9837, 0.1685, 0.436], ["O", 0.0824, 0.2407, 0.6678], ["O", 0.4697, 0.1859, 0.9109], ["O", 0.5579, 0.3397, 0.0846], ["O", 0.8296, 0.7198, 0.8615], ["O", 0.6971, 0.8684, 0.3457], ["O", 0.8697, 0.4692, 0.9585], ["O", 0.8647, 0.5944, 0.2904], ["O", 0.2346, 0.06, 0.3099], ["O", 0.9399, 0.917, 0.4592], ["O", 0.0472, 0.6677, 0.6789], ["Hf", 0.7764, 0.9757, 0.4693], ["Hf", 0.3842, 0.3111, 0.0235], ["O", 0.3402, 0.4978, 0.9921], ["N", 0.2881, 0.1248, 0.7068], ["O", 0.3288, 0.6136, 0.7156], ["N", 0.2427, 0.3035, 0.4052], ["Hf", 0.6034, 0.7078, 0.3671], ["O", 0.9715, 0.8819, 0.9726], ["Hf", 0.0818, 0.0629, 0.717], ["Hf", 0.1836, 0.5741, 0.5962], ["Hf", 0.6454, 0.5411, 0.6411], ["Hf", 0.872, 0.2493, 0.3076], ["N", 0.0913, 0.4323, 0.8284], ["O", 0.3409, 0.8868, 0.1887], ["O", 0.4092, 0.9111, 0.6563], ["O", 0.3247, 0.9695, 0.9407], ["Hf", 0.4186, 0.7351, 0.6024], ["O", 0.3564, 0.6314, 0.1851], ["O", 0.562, 0.9961, 0.1101], ["Hf", 0.1819, 0.4489, 0.275], ["Hf", 0.2707, 0.7266, 0.3351], ["O", 0.4402, 0.1072, 0.4492]]}, "structure_after_r2scan": {"lattice_angstrom": [[10.92, -0.535, -0.286], [-0.535, 11.263, 0.121], [-0.286, 0.121, 11.05]], "sites_fractional": [["Hf", 0.9684, 0.7286, 0.2705], ["O", 0.2722, 0.4092, 0.6138], ["O", 0.7347, 0.2679, 0.8222], ["Hf", 0.2279, 0.3071, 0.7587], ["O", 0.7376, 0.8381, 0.0201], ["O", 0.8118, 0.1157, 0.0948], ["O", 0.5364, 0.9154, 0.8728], ["Si", 0.2742, 0.0158, 0.1666], ["O", 0.115, 0.8729, 0.7369], ["O", 0.1241, 0.8327, 0.3403], ["O", 0.516, 0.6807, 0.0075], ["O", 0.6092, 0.4931, 0.8286], ["O", 0.3118, 0.3565, 0.1846], ["N", 0.0979, 0.4354, 0.0802], ["Hf", 0.4351, 0.0546, 0.8143], ["Hf", 0.332, 0.0521, 0.5573], ["Si", 0.5055, 0.6565, 0.1537], ["O", 0.3974, 0.385, 0.8295], ["Hf", 0.9306, 0.4953, 0.1358], ["Hf", 0.9695, 0.0376, 0.0359], ["O", 0.071, 0.6671, 0.928], ["Hf", 0.9644, 0.5534, 0.8112], ["Hf", 0.5588, 0.313, 0.7814], ["Si", 0.0876, 0.348, 0.9561], ["O", 0.9791, 0.6754, 0.4509], ["O", 0.5608, 0.7925, 0.198], ["O", 0.9088, 0.044, 0.6521], ["Hf", 0.8026, 0.2764, 0.9929], ["N", 0.266, 0.5455, 0.4056], ["O", 0.9735, 0.2381, 0.9669], ["O", 0.8785, 0.6665, 0.096], ["N", 0.8024, 0.3463, 0.1636], ["Hf", 0.6471, 0.4174, 0.2545], ["Hf", 0.6861, 0.8481, 0.8151], ["O", 0.027, 0.4474, 0.5339], ["Hf", 0.4552, 0.5762, 0.858], ["O", 0.7964, 0.0155, 0.8682], ["N", 0.5589, 0.1506, 0.6868], ["N", 0.5862, 0.5806, 0.2552], ["Hf", 0.0751, 0.2876, 0.484], ["Hf", 0.7482, 0.1097, 0.7241], ["O", 0.2085, 0.271, 0.9451], ["Hf", 0.403, 0.4392, 0.4808], ["Hf", 0.2073, 0.6077, 0.0449], ["Hf", 0.7164, 0.9399, 0.1938], ["Hf", 0.1508, 0.8656, 0.9195], ["O", 0.1543, 0.9934, 0.5313], ["Hf", 0.3606, 0.2221, 0.3031], ["N", 0.2363, 0.7362, 0.5304], ["O", 0.7518, 0.0802, 0.3201], ["Hf", 0.6028, 0.2503, 0.5079], ["Hf", 0.8653, 0.5216, 0.4794], ["Hf", 0.0508, 0.9971, 0.3297], ["O", 0.1452, 0.9756, 0.0932], ["Hf", 0.4561, 0.8742, 0.0391], ["O", 0.7269, 0.6339, 0.4961], ["O", 0.0118, 0.3589, 0.3112], ["O", 0.4419, 0.7882, 0.4224], ["O", 0.0759, 0.0445, 0.8818], ["O", 0.3537, 0.1427, 0.1311], ["N", 0.9152, 0.9064, 0.2117], ["O", 0.7479, 0.3729, 0.4221], ["N", 0.5658, 0.7075, 0.7366], ["O", 0.0261, 0.1324, 0.1956], ["N", 0.1093, 0.6253, 0.2119], ["O", 0.696, 0.9348, 0.6474], ["N", 0.5059, 0.3438, 0.3629], ["O", 0.826, 0.5175, 0.6715], ["O", 0.4991, 0.6037, 0.5253], ["Hf", 0.0763, 0.8048, 0.5599], ["N", 0.553, 0.3916, 0.6083], ["O", 0.7538, 0.163, 0.5432], ["Si", 0.8533, 0.7642, 0.9911], ["O", 0.2888, 0.759, 0.9692], ["O", 0.9722, 0.1394, 0.4203], ["O", 0.0796, 0.2298, 0.6559], ["O", 0.4786, 0.1997, 0.9152], ["O", 0.5531, 0.3668, 0.0989], ["O", 0.8171, 0.7169, 0.8535], ["O", 0.7065, 0.8652, 0.377], ["O", 0.8743, 0.4544, 0.9567], ["O", 0.854, 0.558, 0.2921], ["O", 0.2416, 0.0537, 0.3063], ["O", 0.9439, 0.9029, 0.4656], ["O", 0.0522, 0.6491, 0.6742], ["Hf", 0.8013, 0.9965, 0.4904], ["Hf", 0.3881, 0.3183, 0.0237], ["O", 0.3397, 0.5045, 0.9917], ["N", 0.2872, 0.1342, 0.7091], ["O", 0.3298, 0.6189, 0.7216], ["N", 0.2413, 0.2957, 0.4065], ["Hf", 0.6, 0.7124, 0.387], ["O", 0.9731, 0.8601, 0.9792], ["Hf", 0.0825, 0.0519, 0.7057], ["Hf", 0.1827, 0.5643, 0.5945], ["Hf", 0.6466, 0.5641, 0.6557], ["Hf", 0.88, 0.2057, 0.2583], ["N", 0.0891, 0.4245, 0.8186], ["O", 0.3441, 0.897, 0.1828], ["O", 0.4003, 0.9252, 0.6553], ["O", 0.3236, 0.9748, 0.9382], ["Hf", 0.4195, 0.753, 0.6108], ["O", 0.3579, 0.6496, 0.1841], ["O", 0.5751, 0.0014, 0.1027], ["Hf", 0.1817, 0.434, 0.2678], ["Hf", 0.2678, 0.7221, 0.3385], ["O", 0.4549, 0.1297, 0.4441]]}, "run_times": ["r²SCAN and HSE06 on the channel in our DFT code, 2 runs (3 to 12 atoms): 22 to 28 s each on 16 vCPUs (AMD EPYC, Intel Xeon).", "melt, quench and vibrations of the glass with PET-MAD, 6 runs (107 atoms): 871 to 2,624 s each on 4 vCPUs (AMD EPYC, Intel Xeon).", "r²SCAN relaxation of the glass in our DFT code, 6 runs (107 atoms): 244 to 1,054 s each on 16 vCPUs (AMD EPYC, Intel Xeon).", "levels of the glass in our DFT code, once with HSE06 and twice with dielectric-dependent PBE0, 6 runs (107 atoms): 476 to 722 s each on 16 vCPUs (AMD EPYC, Intel Xeon).", "melt and quench of the film with PET-MAD, 16 runs (124 atoms): 1,512 to 2,599 s each on 4 vCPUs (AMD EPYC).", "relaxation of the sheet on the film with PET-MAD and D3, 16 runs (160 atoms): 335 to 912 s each on 4 vCPUs (AMD EPYC).", "r²SCAN+rVV10 relaxation of the stack in our DFT code, 16 runs (160 atoms): 87 to 217 s each on 16 vCPUs (AMD EPYC, Intel Xeon)."]}